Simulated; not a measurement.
{"formula": "Ca3V2O7", "space_group": "Cm", "property": "magnetic ground state among collinear orders", "method": {"name": "r²SCAN+U (U = 1 eV on V)", "program": "dft", "known_error": "On oxides and halides with a U in our tests, it told rightly whether a magnet has a net moment or is an antiferromagnet in 158 of 184, missed measured ordered moments by 0.3 μB on average, and gave an order to 10 of 11 that really have none."}, "notes": ["The moments are spins alone, and a site's is that within a sphere whose radius is about 0.4 of its atom's shortest bond.", "A label such as V2 counts that element's sites, in the structure's order.", "A U can give moments to a compound with one d electron that really has none, as it does the metal SrVO₃, and VO₂, whose ions really pair.", "With a U, an order of the d orbitals can distort a crystal far more than it really does."], "caution": "Some of these results are doubtful; see the notes after them.", "values": {"magnetic_order": "antiferromagnetic", "kind_of_order_is_decided_in_this_method": true, "net_moment_μB_per_formula_unit": 0.0, "site_moments_μB": {"V2": [0.76, -0.76], "V1": [0.77, -0.77], "O1": [0.04, -0.04], "O2": [0.03, -0.03]}, "list_of_orders": [{"order": "the ground state's order (spins opposed in none of the V–V pairs at 3.77 Å, half at 3.81 Å, half at 3.83 Å, 2/3 at 5.37 Å, all at 5.42 Å and half at 6.33 Å)", "energy_meV_per_magnetic_atom": -8.9}, {"order": "spins opposed in all of the V–V pairs at 3.77 Å, half at 3.81 Å, half at 3.83 Å, 2/3 at 5.37 Å, all at 5.42 Å and half at 6.33 Å", "energy_meV_per_magnetic_atom": -7.5}, {"order": "spins opposed in none of the V–V pairs at 3.77 Å, half at 3.81 Å, half at 3.83 Å, 1/3 at 5.37 Å, all at 5.42 Å and 1/4 at 6.33 Å", "energy_meV_per_magnetic_atom": -0.6}, {"order": "spins opposed in none of the V–V pairs at 3.77 Å, half at 3.81 Å, half at 3.83 Å, 1/3 at 5.37 Å, all at 5.42 Å and 3/4 at 6.33 Å", "energy_meV_per_magnetic_atom": -0.5}, {"order": "parallel spins", "energy_meV_per_magnetic_atom": 0}, {"order": "spins opposed in all of the V–V pairs at 3.77 Å, all at 3.81 Å, all at 3.83 Å, none at 5.37 Å, none at 5.42 Å and half at 6.33 Å", "energy_meV_per_magnetic_atom": 2.8}]}, "structure": {"cell": {"a": 5.411, "b": 18.909, "c": 5.419, "beta": 90.22}, "sites": [["Ca", "2a", 0, 0, 0], ["Ca", "2a", 0.4846, 0, 0.5001], ["Ca", "4b", 0.001, 0.1842, 0.9358], ["Ca", "4b", 0.4817, 0.1842, 0.4367], ["V", "4b", 0.4898, 0.4004, 0.4637], ["V", "4b", 0.4926, 0.0995, 0.9645], ["O", "2a", 0.5592, 0, 0.9596], ["O", "2a", 0.925, 0, 0.4532], ["O", "4b", 0.0535, 0.1968, 0.4839], ["O", "4b", 0.211, 0.389, 0.6861], ["O", "4b", 0.2121, 0.0846, 0.7478], ["O", "4b", 0.2722, 0.0849, 0.2475], ["O", "4b", 0.2738, 0.3897, 0.1859], ["O", "4b", 0.4316, 0.1967, 0.9781]], "relaxed_in": "r²SCAN+U (U = 1 eV on V)", "starting_structure": "a calculated one from the Materials Project"}, "ground_state": {"method": "r²SCAN+U", "program": "dft", "energy_above_hull_meV_per_atom": 10}, "notes_on_the_results": {"notes": ["By their coarse meshes of k-points, the list's energies can be several meV off.", "The crystal's structure is within 0.1 Å of space group Cmc2_1.", "The crystal's relaxation began in space group Cmc2_1 with 24 atoms in the primitive cell, and didn't keep that symmetry.", "Spins are parallel out to 3.77 Å, and opposed in all of the V1–V2 pairs at 3.81 Å and in 1/3 at 3.84 Å. The pairs that O bridges at over 140° are V–O–V at 3.77 Å (158 to 159°), all parallel; V–O–V at 3.81 Å (162°), all opposed; and V–O–V at 3.84 Å (158 to 162°), 1/3 opposed.", "This is the lowest state found from 20 collinear starts. The list's distances and energies, per V, are from rougher runs with fewer k-points, on the structure relaxed from parallel spins. With the two compared states relaxed and with the full k-points, this state lies 13.0 meV per V below parallel spins. The list leaves out further states, from +0.1 up.", "The electrons with a U may settle in several states, and this is the lowest that a search found in this cell. The orbitals with a U have less symmetry than the starting structure, and the atoms were free to follow. A run that starts from free atoms' orbitals, with high parallel spins, ends instead in another insulating state. Before DFT's relaxation, which may have begun from a structure that a learned potential had relaxed, that lies 5 meV per atom above the lowest state that a search of the orbitals finds."]}}